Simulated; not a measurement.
{"formula": "FeCu6Zn5", "space_group": "Cmmm", "property": "Bader charges", "method": {"name": "r²SCAN, with Bader's analysis of the density", "program": "our DFT code", "known_error": "In our tests on over 100 crystals, our DFT code's and VASP's mean charges of an element differed by 0.01 e in the median, and by about 0.3 e at most, in perchlorates, where our DFT code's match a calculation with all the electrons."}, "notes": ["A Bader charge is not an oxidation state: in a salt it's usually smaller, and in an alloy it also counts how the atoms share the space.", "Our own script averages the atoms' charges, and gives any maximum of the density on a bond between two like atoms of a non-metal or metalloid to those atoms.", "Electrons between the atoms, as in an electride, count as an atom's unless the density has a maximum there.", "The remaining notes are on the crystal's structure and ground state.", "r²SCAN puts the magnetic metals Cr, Fe and Co too low in energy beside many of their compounds, so one that has been made can seem unstable, most of all where that element is among its competing phases.", "r²SCAN can give a metal moments that are too large, or that the real one lacks, and can choose the wrong order."], "caution": "The crystal's structure or ground state is in some doubt; see the notes after the results.", "values": {"mean_charges_e": {"Fe": 0.37, "Cu": -0.2, "Zn": 0.17}, "mean_basin_volumes_Å3": {"Fe": 11.8, "Cu": 12.7, "Zn": 12.2}}, "structure": {"cell": {"a": 4.135, "b": 12.441, "c": 5.776}, "sites": [["Fe", "2a", 0, 0, 0], ["Cu", "4l", 0, 0.5, 0.2488], ["Cu", "8n", 0, 0.1678, 0.2484], ["Zn", "2d", 0, 0, 0.5], ["Zn", "4i", 0, 0.3362, 0], ["Zn", "4j", 0, 0.3344, 0.5]], "relaxed_in": "r²SCAN", "starting_structure": "a calculated one from the Alexandria database"}, "ground_state": {"method": "r²SCAN", "program": "our DFT code", "energy_above_hull_meV_per_atom": 57, "magnetic_order": "ferromagnetic", "kind_of_order_is_decided_in_this_method": false}, "notes_on_the_results": {"notes": ["The remaining notes are on the crystal's structure and ground state.", "The crystal's relaxation moved far from the starting structure.", "The magnetic order is undecided, since the states that were compared may fill their orbitals differently."]}, "run_times": {"this_property": ["Our DFT code, r²SCAN single point with Bader charges (12 atoms, 600 k-points, spin-polarised): 69 s on 16 vCPUs (Intel Xeon)."]}}